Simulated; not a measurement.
{"reaction": "[Cu(H₂O)₄]⁺ + C₂H₃N₄⁻ ⇌ [Cu(C₂H₄N₄)(OH)] + 3 H₂O", "what": "Binding of C₂H₃N₄⁻, to give Cu(I) with 1 × 3-amino-1,2,4-triazole, at a net charge of 0", "ligand": {"name": "3-amino-1,2,4-triazole", "as_a_neutral_molecule": "C₂H₄N₄", "SMILES_without_its_movable_protons,_and_with_its_donors_numbered": "c1[n:3]c(N)[n-:1][n:2]1"}, "about": "An equilibrium in water at 25 °C and infinite dilution, of the sort that decides what wet etches, cleans and polishes dissolve and keep in solution. A complex here has one central atom, and is given in its lowest form found, with whatever number of bound waters that has. Ions and ligands are crossed to fill series, so many of these species would really precipitate, polymerise or react further, or form too slowly to be seen, and none of that is considered.", "series": ["Binding of C₂H₃N₄⁻, to give M(I) with 1 × 3-amino-1,2,4-triazole, at a net charge of 0", "Binding of L, with a charge of −1, to give Cu(I) with 1 × L, at a net charge of 0", "Binding of C₂H₃N₄⁻, to give Cu(I) with n × 3-amino-1,2,4-triazole, at a net charge of +1 − n"], "method": {"solvent": "There are two models of the water, both inside a continuum. The fuller one gives each solute 12 explicit outer waters, beyond any that are bound to its centre. The other has no outer waters. The continuum has no hydrogen bonds, and hydrates small or highly charged ions too weakly, so without outer waters a reaction that neutralises charge is often too favourable by many powers of ten.", "structures": "The learned potential OrbMol-v2, with a cheap continuum and corrections from DFT, searched the number of bound waters, the donors, the protons' places, the shape and the conformation. The lowest forms were then relaxed in B3LYP-D4 by PySCF, in C-PCM water with SMD's radii, with def2-SVP on H to F, def2-TZVP on heavier atoms (less the main groups' f functions), and diffuse functions on N, chalcogens and halogens. They were ranked by their free energy in ωB97M-V, the main method, less 8 kJ/mol for each bound water, which is our estimate of its gain from outer waters. The lowest was given outer waters, as were any close second and any likely form with one or two more bound waters, which may last only among outer ones. The lowest of those was then taken, by that method and the potential's vibrations, or by DFT's own where those were in doubt. It's used in every method. The model with no outer waters uses the form from which that cluster was begun, which needn't be its own lowest. Except under its clusters, a species is described below as it is with no outer waters.", "outer_waters": "The learned potential searched about 250 arrangements of the outer waters on that form, and B3LYP-D4 relaxed the whole of the likeliest cluster in which the solute keeps its protons and ligands. Its vibrations are from one-sided differences of DFT's forces, less the potential's estimate of their anharmonic error. A solute X has the chemical potential of X(H₂O)₁₂, less that of (H₂O)₁₂ at a twelfth of the liquid's concentration. One minimum so stands for the liquid's many arrangements. Bound waters may come off as it relaxes, which leaves more than 12 outer ones, and those further ones are subtracted at water's own chemical potential. The solute's conformation isn't searched again among the waters, so it may keep an inner hydrogen bond that they would really open. A free ligand, or an ion with only water's ligands, usually has the mean of two or three independent searches. Any CCSD(T) value with outer waters is ωB97M-V's, plus what CCSD(T) changes in the reaction without them, in which each proton is for this counted as H₃O⁺ less H₂O. There is none if a species has another form among the waters.", "free_energies": "All methods share the terms for nuclear motion: a rigid rotor with B3LYP-D4's unscaled harmonic vibrations, from differences of its forces, with Grimme's free-rotor entropy for modes under about 100 cm⁻¹. Small imaginary wavenumbers, which waters' nearly free turns often give, count as real. The terms include the spin's multiplicity and the symmetry number, which for a complex and its clusters is that of its donors on the nearest ideal polyhedron, halved if it's chiral and its ligand isn't. A linear complex has the whole molecule's, if that is larger. Other forms, conformers and orbital degeneracy aren't counted. Solutes are at 1 mol/L, and water is the pure liquid.", "energies": "Final energies are single points by PySCF, in the def2-TZVPD basis with density fitting, in SMD's continuum of water at 25 °C, with SMD18's radii for Br and I and at least 2 Å for each metal. Elements past Kr have def2's scalar-relativistic core potentials, and there is no other relativity, no spin–orbit coupling and no counterpoise correction. The second continuum is C-PCM, with 1.2 times the van der Waals radii (1.32 Å for H, and at least 2.4 Å for metals) and no surface tensions. The values in a vacuum are on the same structures. There most ions with two or more negative charges don't bind their last electrons, which only the basis holds in. CCSD(T) is a composite estimate of its basis limit in a vacuum, with ωB97M-V's solvation energy added: Hartree–Fock in quadruple zeta, MP2's correlation extrapolated from triple and quadruple zeta (both by PySCF), and Psi4's DLPNO-CCSD(T) less its local MP2 in triple zeta, with its normal cut-offs, but for a tight one on pairs and looser ones on triples. The bases are jun-cc-pV(n+d)Z for H, B to F and Al to Cl, cc-pwCVnZ for the d block, and aug-cc-pwCVnZ less its highest diffuse shell for the heavier p block, with core potentials from Cu on. The d block's outer cores and the heavier p block's d shells are correlated, and other cores are frozen. On 14 small reactions of ours, the local approximation was 0.014 eV (0.6% of their mean size) from canonical CCSD(T) on average, and at most 0.04 eV (3%), and bound every complex a little too weakly.", "water": "With outer waters, a water molecule's chemical potential is the step from (H₂O)₁₂ to (H₂O)₁₃, by the means of about 16 searches of each. Without them, it's that of one molecule in the continuum, at 55.34 mol/L.", "properties": "Charges, spins and Wiberg's bond orders are of ωB97M-V's orbitals in SMD, in intrinsic atomic orbitals that are built on the free atoms' Hartree–Fock orbitals. The frontier levels are that calculation's too, where the lowest empty one is often a diffuse state, and the dipole is about the centre of mass.", "tests": "Of 464 species that were searched again with twice the starts, 13 came out over 14 kJ/mol lower with outer waters, which is 2.5 powers of ten in a constant, and 13 as much higher. The largest fall was 25 kJ/mol. Of 925 searches of outer waters on ions that had several, 1 ended over 25 kJ/mol above their middle one, or the lower of two. Such a stray is left out, but wouldn't be noticed in a complex with a ligand, which nearly always has only one. In 189 reactions with no outer waters, ωB97M-V/def2-QZVPPD was 2.9 kJ/mol from the main method on average (4.2% of their free energies' mean size). In 189 reactions with no outer waters, ωB97M-V by Psi4 was 0.9 kJ/mol from the main method on average (1.3% of their free energies' mean size).", "runs": "The runs below include those on rival forms, whose warnings needn't apply to the forms that are used."}, "results": [{"model": "with 12 outer waters", "equation": "[Cu(H₂O)₄]⁺ + C₂H₃N₄⁻ ⇌ [Cu(C₂H₄N₄)(OH)] + 3 H₂O", "known_error": "Against 553 binding constants that were measured, or follow from measured constants, ωB97M-V's values with 12 outer waters were 2.5 powers of ten off on average (50% of their mean size), with a mean error of +1.8. The other methods' average misses were: PBE0-D3(BJ) 3.3, r²SCAN-D4 2.9, CCSD(T) 2.5 (on 131). Between like-charged cases that differ only in the ion or the ligand, the 2741 changes were off by 67% of their measured mean size, and 92% of the 1754 of a power of ten or more had the right sign. Within one oxidation state, the 2708 changes were off by 67% of their measured mean size, and 92% of the 1736 of a power of ten or more had the right sign. The check of ωB97M-V, whose marks were 2 powers of ten, 50% and 85%, was missed. For the 270 with a ligand that we class, like this one, as binding by one donor, the mean error was +0.3, with a standard deviation of 1.9. For the 47 with this case's charges, the mean error was +0.0, with a standard deviation of 2.1. For the 5 with this ion, the mean error was −1.1, with a standard deviation of 1.3. Too few have this ligand to give an error for those.", "scatter": "Independent searches of one solute's outer waters scatter by about 6 kJ/mol, which here is a standard deviation of about 1.4 in the value.", "log₁₀ K of binding": {"ωB97M-V": 9.3, "PBE0-D3(BJ)": 10.9, "r²SCAN-D4": 11.8, "CCSD(T)": 13.3}, "agreement": "The 4 methods agree in sign, and span 4.0, or 43% of ωB97M-V's value. They share the structures and the model of the water, whose errors aren't in that spread."}, {"model": "with no outer waters", "equation": "[Cu(H₂O)₄]⁺ + C₂H₃N₄⁻ ⇌ [Cu(C₂H₄N₄)(OH)] + 3 H₂O", "known_error": "Against 553 binding constants that were measured, or follow from measured constants, ωB97M-V's values with no outer waters were 9.3 powers of ten off on average (185% of their mean size), with a mean error of +9.3. The other methods' average misses were: PBE0-D3(BJ) 10.0, r²SCAN-D4 10.1, LC-ωPBE-D3(BJ) 10.4, CCSD(T) 9.1 (on 188). Between like-charged cases that differ only in the ion or the ligand, the 2741 changes were off by 121% of their measured mean size, and 93% of the 1754 of a power of ten or more had the right sign. Within one oxidation state, the 2708 changes were off by 120% of their measured mean size, and 93% of the 1736 of a power of ten or more had the right sign. The check of ωB97M-V, whose marks were 2 powers of ten, 50% and 85%, was missed. For the 270 with a ligand that we class, like this one, as binding by one donor, the mean error was +6.9, with a standard deviation of 5.1. For the 47 with this case's charges, the mean error was +7.4, with a standard deviation of 4.2. For the 5 with this ion, the mean error was +1.9, with a standard deviation of 2.8. Too few have this ligand to give an error for those.", "log₁₀ K of binding": {"ωB97M-V": 15.5, "PBE0-D3(BJ)": 18.1, "r²SCAN-D4": 19.5, "LC-ωPBE-D3(BJ)": 19.9, "CCSD(T)": 19.4}, "agreement": "The 5 methods agree in sign, and span 4.4, or 28% of ωB97M-V's value. They share the structures and the model of the water, whose errors aren't in that spread.", "in_another_continuum": {"ωB97M-V in C-PCM": 14.7}}], "free_energy's_parts_kJ_per_mol": {"ωB97M-V energy in a vacuum": -423.2, "ωB97M-V SMD solvation": 358.7, "B3LYP-D4 nuclear motion, with spin and symmetry": -23.9, "total with no outer waters": -88.4, "ωB97M-V change to the model with outer waters": 35.2, "total with 12 outer waters": -53.2}, "species": [{"species": "[Cu(H₂O)₄]⁺", "spin": "singlet", "coordination_number": 4, "shape": "tetrahedral", "bonds_to_the_centre": [{"donor": "H₂O", "B3LYP-D4_lengths_Å": [2.13, 2.135, 2.158, 2.171], "ωB97M-V_bond_orders": [0.12, 0.11, 0.1, 0.1]}], "ωB97M-V_charges_e": {"Cu": 0.76, "H₂O, on average": 0.06}, "most_positive_proton": {"on": "O", "ωB97M-V_charge_e": 0.43, "B3LYP-D4_bond_length_Å": 0.97}, "ωB97M-V_levels_eV": {"highest filled": -8.526, "lowest empty": 0.333}, "ωB97M-V_dipole_D": 4.19, "ωB97M-V_SMD_solvation_energy_kJ_per_mol": -285.2, "CCSD_T1_diagnostic": 0.0129, "B3LYP-D4_zero_point_energy_kJ_per_mol": 247.7, "B3LYP-D4_symmetric_stretch_of_the_bonds_to_the_centre_cm⁻¹": 277, "symmetry_number": 12, "searched": {"relaxations by the learned potential": 264, "constitutions ranked by DFT": 9, "forms that DFT began to relax": 6}, "other_forms": [{"form": "[Cu(H₂O)₃]⁺", "spin": "singlet", "shape": "T-shaped", "donors": {"H₂O": 3}, "free_energy_above_it_with_no_outer_waters_kJ_per_mol": {"ωB97M-V": -3.2, "PBE0-D3(BJ)": -3.8, "r²SCAN-D4": -4.4, "LC-ωPBE-D3(BJ)": -6.5}}, {"form": "[Cu(H₂O)₂]⁺", "spin": "singlet", "shape": "linear", "donors": {"H₂O": 2}, "free_energy_above_it_with_no_outer_waters_kJ_per_mol": {"ωB97M-V": -0.9, "PBE0-D3(BJ)": -2.3, "r²SCAN-D4": 0.8, "LC-ωPBE-D3(BJ)": -6.2}}], "forms_compared_with_outer_waters": {"about": "Each is from its own search, and as DFT left it. Their free energies are by ωB97M-V and the learned potential's vibrations, and are unsure by about 10 kJ/mol. ", "forms": [{"form": "[Cu(H₂O)₄]⁺", "spin": "singlet", "shape": "tetrahedral", "donors": {"H₂O": 4}, "free_energy_kJ_per_mol": 0}, {"form": "[Cu(H₂O)₃]⁺", "spin": "singlet", "shape": "trigonal planar", "donors": {"H₂O": 3}, "free_energy_kJ_per_mol": 6}]}, "its_clusters_with_outer_waters": [{"hydrogen_bonds_given_to_the_outer_waters": 8, "hydrogen_bonds_taken_from_them": 4, "ωB97M-V_charge_on_them_e": 0.31, "B3LYP-D4_bonds_to_the_centre_Å": {"H₂O": [2.062, 2.175, 2.176, 2.201]}, "ωB97M-V_chemical_potential_less_that_with_no_outer_waters_kJ_per_mol": -1.8}, {"hydrogen_bonds_given_to_the_outer_waters": 8, "hydrogen_bonds_taken_from_them": 4, "ωB97M-V_charge_on_them_e": 0.32, "B3LYP-D4_bonds_to_the_centre_Å": {"H₂O": [2.064, 2.183, 2.183, 2.208]}, "ωB97M-V_chemical_potential_less_that_with_no_outer_waters_kJ_per_mol": -3.8}]}, {"species": "C₂H₃N₄⁻", "spin": "singlet", "most_positive_proton": {"on": "N", "ωB97M-V_charge_e": 0.317, "B3LYP-D4_bond_length_Å": 1.018}, "ωB97M-V_most_negative_donor's_charge_e": -0.63, "ωB97M-V_levels_eV": {"highest filled": -7.702, "lowest empty": 1.416}, "ωB97M-V_dipole_D": 4.7, "ωB97M-V_SMD_solvation_energy_kJ_per_mol": -287.4, "CCSD_T1_diagnostic": 0.0137, "B3LYP-D4_zero_point_energy_kJ_per_mol": 166.2, "symmetry_number": 1, "searched": {"relaxations by the learned potential": 132, "constitutions ranked by DFT": 1, "forms that DFT began to relax": 2}, "its_clusters_with_outer_waters": [{"hydrogen_bonds_given_to_the_outer_waters": 1, "hydrogen_bonds_taken_from_them": 5, "ωB97M-V_charge_on_them_e": -0.44, "ωB97M-V_chemical_potential_less_that_with_no_outer_waters_kJ_per_mol": -9.5}, {"hydrogen_bonds_given_to_the_outer_waters": 2, "hydrogen_bonds_taken_from_them": 5, "ωB97M-V_charge_on_them_e": -0.41, "ωB97M-V_chemical_potential_less_that_with_no_outer_waters_kJ_per_mol": -6.8}, {"hydrogen_bonds_given_to_the_outer_waters": 2, "hydrogen_bonds_taken_from_them": 6, "ωB97M-V_charge_on_them_e": -0.43, "ωB97M-V_chemical_potential_less_that_with_no_outer_waters_kJ_per_mol": -11.6}]}, {"species": "[Cu(C₂H₄N₄)(OH)]", "spin": "singlet", "coordination_number": 2, "shape": "linear", "opposite_each_other": ["OH and ring N (like atom 3) of C₂H₄N₄"], "bonds_to_the_centre": [{"donor": "ring N (like atom 3) of C₂H₄N₄", "B3LYP-D4_lengths_Å": [1.89], "ωB97M-V_bond_orders": [0.28]}, {"donor": "OH", "B3LYP-D4_lengths_Å": [1.843], "ωB97M-V_bond_orders": [0.3]}], "ωB97M-V_charges_e": {"Cu": 0.67, "C₂H₄N₄": 0.15, "OH": -0.82}, "the_ligands'_movable_protons_are_on": {"ring N (like atom 1)": 1}, "most_positive_proton": {"on": "N", "ωB97M-V_charge_e": 0.378, "B3LYP-D4_bond_length_Å": 1.018}, "ωB97M-V_levels_eV": {"highest filled": -8.919, "lowest empty": 0.83}, "ωB97M-V_dipole_D": 11.74, "ωB97M-V_SMD_solvation_energy_kJ_per_mol": -121.5, "CCSD_T1_diagnostic": 0.0188, "B3LYP-D4_zero_point_energy_kJ_per_mol": 236.4, "symmetry_number": 1, "searched": {"relaxations by the learned potential": 176, "constitutions ranked by DFT": 31, "forms that DFT began to relax": 9}, "other_forms": [{"form": "[Cu(C₂H₄N₄)(OH)]", "spin": "singlet", "shape": "linear", "donors": {"ring N (like atom 3) of C₂H₄N₄": 1, "OH": 1}, "the_ligands'_movable_protons_are_on": {"ring N (like atom 2)": 1}, "free_energy_above_it_with_no_outer_waters_kJ_per_mol": {"ωB97M-V": 6.6, "PBE0-D3(BJ)": 6.6, "r²SCAN-D4": 5.5, "LC-ωPBE-D3(BJ)": 7.9}}, {"form": "[Cu(C₂H₃N₄)(H₂O)]", "spin": "singlet", "shape": "linear", "donors": {"ring N (like atom 1) of C₂H₃N₄": 1, "H₂O": 1}, "free_energy_above_it_with_no_outer_waters_kJ_per_mol": {"ωB97M-V": 10.4, "PBE0-D3(BJ)": 15.5, "r²SCAN-D4": 20.7, "LC-ωPBE-D3(BJ)": 20.4}}], "B3LYP-D4_harmonic_wavenumbers_cm⁻¹": "66 77 82 181 189 263 307 317 370 448 548 552 644 681 753 760 900 985 1058 1102 1130 1235 1306 1358 1477 1568 1589 1672 3274 3557 3600 3674 3800", "B3LYP-D4_atoms_Å": "Cu 0.000 0.000 0.000; C 0.995 -1.340 -2.404; N 0.307 -0.292 -1.842; C -0.090 0.449 -2.895; N -0.764 1.614 -2.852; N 0.355 -0.154 -4.013; N 1.048 -1.293 -3.711; H 1.452 -2.133 -1.815; H -1.173 1.972 -3.710; H -1.233 1.861 -1.986; O -0.221 0.305 1.804; H 0.226 0.147 -4.978; H -1.086 -0.020 2.094", "forms_compared_with_outer_waters": {"about": "Each is from its own search, and as DFT left it. Their free energies are by ωB97M-V and the learned potential's vibrations, and are unsure by about 10 kJ/mol. ", "forms": [{"form": "[Cu(C₂H₄N₄)(OH)]", "spin": "singlet", "shape": "linear", "donors": {"ring N (like atom 3) of C₂H₄N₄": 1, "OH": 1}, "the_ligands'_movable_protons_are_on": {"ring N (like atom 1)": 1}, "free_energy_kJ_per_mol": 0}, {"form": "[Cu(C₂H₄N₄)(OH)]", "spin": "singlet", "shape": "linear", "donors": {"ring N (like atom 3) of C₂H₄N₄": 1, "OH": 1}, "the_ligands'_movable_protons_are_on": {"ring N (like atom 2)": 1}, "free_energy_kJ_per_mol": 5}]}, "its_clusters_with_outer_waters": [{"hydrogen_bonds_given_to_the_outer_waters": 3, "hydrogen_bonds_taken_from_them": 3, "ωB97M-V_charge_on_them_e": -0.14, "B3LYP-D4_bonds_to_the_centre_Å": {"ring N (like atom 3) of C₂H₄N₄": [1.885], "OH": [1.861]}, "ωB97M-V_chemical_potential_less_that_with_no_outer_waters_kJ_per_mol": -4.1}], "the_first_cluster's_B3LYP-D4_atoms_Å": "Cu 0.000 0.000 0.000; C -0.384 -0.768 -2.792; N -0.255 0.221 -1.855; C -0.263 1.370 -2.573; N -0.197 2.619 -2.089; N -0.403 1.047 -3.871; N -0.473 -0.310 -4.017; H -0.409 -1.828 -2.546; H -0.014 3.375 -2.753; H 0.154 2.755 -1.132; O 0.300 -0.167 1.829; H -0.353 1.685 -4.693; H 0.462 -1.081 2.101; O 0.745 3.320 0.568; H 1.315 2.749 1.135; H -0.105 3.417 1.063; O 0.057 2.807 -5.988; H 0.390 3.520 -5.394; H 0.849 2.295 -6.266; O 0.869 2.536 4.603; H 1.470 2.295 3.868; H 0.030 2.102 4.342; O 2.053 0.936 -6.516; H 1.436 0.175 -6.678; H 2.680 0.935 -7.254; O 3.002 4.442 -2.600; H 3.070 3.482 -2.375; H 2.712 4.871 -1.760; O -1.306 1.213 3.371; H -2.045 0.678 3.697; H -0.744 0.606 2.791; O 2.090 5.538 -0.219; H 1.554 4.772 0.114; H 1.449 6.249 -0.368; O 0.755 4.658 -4.074; H 1.620 4.620 -3.581; H 0.557 5.600 -4.188; O -1.667 3.461 1.879; H -1.715 4.208 2.495; H -1.616 2.657 2.455; O 3.131 1.769 -1.903; H 3.051 1.168 -2.685; H 3.992 1.557 -1.513; O 2.158 1.647 2.259; H 3.051 1.337 2.050; H 1.543 0.864 2.112; O 2.944 0.070 -4.034; H 2.674 0.427 -4.914; H 2.302 -0.632 -3.850; O 0.203 -1.060 -6.617; H -0.094 -0.915 -5.681; H 0.580 -1.953 -6.629"}], "run_times": ["a search by a learned potential (OrbMol-v2, with a cheap continuum), with single points by B3LYP-D4 in C-PCM water in PySCF, 3 runs (3 to 16 atoms): 18 to 95 s each on 8 vCPUs (AMD EPYC).", "relaxation of the likeliest forms by B3LYP-D4 in C-PCM water, in PySCF, 3 runs (3 to 13 atoms): 17 to 305 s each on 4 vCPUs (AMD EPYC).", "a search by a learned potential (OrbMol-v2, with a cheap continuum), with single points and forces by B3LYP-D4 in C-PCM water in PySCF, 2 runs (13 to 19 atoms): 83 to 750 s each on 8 vCPUs (AMD EPYC).", "vibrations by B3LYP-D4 in C-PCM water, in PySCF, 5 runs (3 to 13 atoms): 5 to 208 s each on 4 vCPUs (AMD EPYC).", "def2-TZVPD single points in PySCF, in four functionals in SMD water, and in ωB97M-V also in C-PCM and a vacuum, 9 runs (3 to 13 atoms): 11 to 367 s each on 4 vCPUs (AMD EPYC, Intel Xeon).", "a search of outer waters by a learned potential (OrbMol-v2, with a cheap continuum), 10 runs (45 to 52 atoms): 541 to 1,375 s each on 32 vCPUs (AMD EPYC, Intel Xeon).", "relaxation with outer waters by B3LYP-D4 in C-PCM water, in PySCF, 10 runs (45 to 52 atoms): 296 to 1,425 s each on 16 vCPUs (AMD EPYC, Intel Xeon).", "def2-TZVPD single points in PySCF, in three functionals in SMD water, 10 runs (45 to 52 atoms): 493 to 1,735 s each on 16 vCPUs (AMD EPYC).", "vibrations with outer waters by B3LYP-D4 in C-PCM water, in PySCF, 9 runs (45 to 52 atoms): 1,102 to 1,617 s each on 32 vCPUs (AMD EPYC, Intel Xeon).", "relaxation of the likeliest forms by B3LYP-D4 in C-PCM water, in PySCF (19 atoms): 477 s on 8 vCPUs (AMD EPYC).", "vibrations by B3LYP-D4 in C-PCM water, in PySCF, 3 runs (13 atoms): 103 to 204 s each on 16 vCPUs (AMD EPYC).", "a search for forms with more bound waters by a learned potential (OrbMol-v2, with a cheap continuum), with single points by B3LYP-D4 in C-PCM water in PySCF (19 atoms): 86 s on 8 vCPUs (AMD EPYC)."]}